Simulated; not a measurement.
{"formula": "Tb2Cu(SO4)2(OH)4", "space_group": "P2_1/c", "property": "electric field gradients and quadrupole couplings", "method": {"name": "r²SCAN+U (U = 3 eV on Cu)", "program": "our DFT code", "known_error": "In our tests on 74 crystals, none a known magnet or with a U, 83 quadrupole couplings lay typically 10% from the measured ones, but small ones can be far off, and in four salts with nearly degenerate d orbitals Fe's Mössbauer splittings were mostly 1.6 to 3 times too large."}, "notes": ["The gradients are for atoms at rest. Vzz is the tensor's principal value of largest size. A coupling is the size of eQVzz/h, for the isotope's tabulated quadrupole moment Q (Stone, IAEA, INDC(NDS)-0833, 2021). A site's number counts its element's sites in the structure's order.", "The gradients are those of the magnetic state, whose order, uneven filling of the orbitals or slight distortion can give a site a gradient or an asymmetry that the structure's symmetry forbids. Where it makes a site's atoms differ, the largest is given. An NQR line leaves out the hyperfine field of that order, which would split it.", "Our tests had no ²H. Where water or a CH₃, NH₃ or NH₄ group turns, a measured coupling is an average, and can be far smaller.", "Any hyperfine field from the 4f moments of Tb is left out.", "The remaining notes are on the crystal's structure and ground state.", "Tb is calculated as trivalent, with its 4f electrons held in the core, so their moment and levels are left out. Its PAW file is pslibrary's, regenerated with an added f projector that was set by agreement with VASP.", "Tb's filled 4f level can really lie above the anions' bands, and narrow the gap greatly.", "In our tests on ten oxides and oxychlorides of divalent Cu, the gap in r²SCAN with a U missed measured ones by 0.4 eV on average, and was from 1.0 too narrow to 0.4 too wide.", "r²SCAN+U can choose the wrong magnetic order, or give one to a crystal that really has none."], "caution": "The crystal's structure or ground state is in some doubt; see the notes after the results.", "values": {"sites": {"Tb": {"Vzz_1e21_V_per_m2": null}, "Cu": {"Vzz_1e21_V_per_m2": -9.87, "asymmetry": 0.11, "Vzz_axis": "at 89° to its shortest bond (to O)", "isotope": "63Cu", "quadrupole_coupling_size_MHz": 52.5, "highest_NQR_line_MHz": 26.3}, "H1": {"Vzz_1e21_V_per_m2": 4.31, "asymmetry": 0.04, "isotope": "2H", "quadrupole_coupling_size_MHz": 0.298, "highest_NQR_line_MHz": 0.226}, "H2": {"Vzz_1e21_V_per_m2": 3.83, "asymmetry": 0.05, "isotope": "2H", "quadrupole_coupling_size_MHz": 0.265, "highest_NQR_line_MHz": 0.202}, "S": {"Vzz_1e21_V_per_m2": -2.56, "asymmetry": 0.73, "isotope": "33S", "quadrupole_coupling_size_MHz": 4.3, "highest_NQR_line_MHz": 2.33}, "O1": {"Vzz_1e21_V_per_m2": 11.4, "asymmetry": 0.54, "isotope": "17O", "quadrupole_coupling_size_MHz": 7.07, "highest_NQR_line_MHz": 2.02}, "O2": {"Vzz_1e21_V_per_m2": 9.94, "asymmetry": 0.69, "isotope": "17O", "quadrupole_coupling_size_MHz": 6.15, "highest_NQR_line_MHz": 1.71}, "O3": {"Vzz_1e21_V_per_m2": 13.4, "asymmetry": 0.23, "isotope": "17O", "quadrupole_coupling_size_MHz": 8.27, "highest_NQR_line_MHz": 2.46}, "O4": {"Vzz_1e21_V_per_m2": 13.6, "asymmetry": 0.15, "isotope": "17O", "quadrupole_coupling_size_MHz": 8.44, "highest_NQR_line_MHz": 2.52}, "O5": {"Vzz_1e21_V_per_m2": 12.1, "asymmetry": 0.08, "isotope": "17O", "quadrupole_coupling_size_MHz": 7.5, "highest_NQR_line_MHz": 2.25}, "O6": {"Vzz_1e21_V_per_m2": 13.6, "asymmetry": 0.06, "isotope": "17O", "quadrupole_coupling_size_MHz": 8.41, "highest_NQR_line_MHz": 2.52}}}, "structure": {"cell": {"a": 6.273, "b": 6.671, "c": 10.724, "beta": 98.17}, "sites": [["Tb", "4e", 0.0763, 0.0074, 0.3188], ["Cu", "2a", 0, 0, 0], ["H", "4e", 0.2497, 0.7139, 0.6238], ["H", "4e", 0.2736, 0.6207, 0.3868], ["S", "4e", 0.361, 0.1701, 0.629], ["O", "4e", 0.1046, 0.6826, 0.6376], ["O", "4e", 0.1219, 0.6573, 0.373], ["O", "4e", 0.1958, 0.0575, 0.5404], ["O", "4e", 0.2505, 0.1937, 0.744], ["O", "4e", 0.4102, 0.1387, 0.076], ["O", "4e", 0.449, 0.5426, 0.8391]], "relaxed_in": "r²SCAN+U (U = 3 eV on Cu)", "starting_structure": "a measured one from the Crystallography Open Database"}, "ground_state": {"method": "r²SCAN+U", "program": "our DFT code", "energy_above_hull_meV_per_atom": 0, "magnetic_order_without_4f_moments": "antiferromagnetic"}, "notes_on_the_results": {"notes": ["In 10²¹ V/m², Vzz comes out as +9.73 (asymmetry 0.73) at Tb. That isn't given as a value, since the 4f electrons are frozen as a round shell, which leaves out their own gradient.", "Among the atoms of Cu, Vzz lies along 2 different directions.", "By Löwdin's projections, Cu's d orbitals hold 9.27 electrons, and dxy + dx²−y² − (dxz + dyz)/2 − dz² is −0.65, with z along the axis of Vzz. These counts move charge from anions to cations, so they compare only between sites with like neighbours, and to about 0.03 electron. A positive imbalance makes Vzz more positive, but uneven p orbitals, which aren't counted, often outweigh it.", "The remaining notes are on the crystal's structure and ground state.", "The electrons with a U may settle in several states, and this is the lowest that a search found in this cell."]}, "run_times": {"this_property": ["Our DFT code, r²SCAN+U single point with electric field gradients (42 atoms, 90 k-points, spin-polarised): 90 s on 16 vCPUs (AMD EPYC).", "Our DFT code, r²SCAN+U single point (42 atoms, 90 k-points, spin-polarised): 1.9 min on 16 vCPUs (AMD EPYC).", "Together these used 55 vCPU-minutes."]}}